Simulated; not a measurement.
{"formula": "RuZn2Al", "space_group": "Immm", "property": "optical response and colour of a metal", "method": {"name": "r²SCAN", "program": "dft", "known_error": "In our tests on 21 metals, its reflectance near 633 nm missed the measured one by 4 percentage points in the median, but by 19 to 28 in copper, TiN and AuAl₂, and in an earlier test by 38 in VN."}, "notes": ["The spectrum is that of independent particles, without local fields or spin–orbit coupling. The free electrons' damping isn't calculated, but taken as 0.1 eV. The transitions between bands are smeared by 0.1 eV, and their lifetimes, which would smooth peaks and dips, are left out.", "A reflectance is a flat surface's at normal incidence, and the colour is that of its mirror reflection in daylight. They and ε are means over polarisations. The film is free-standing and has that mean ε, and the sunlight is AM1.5G. The sphere is far smaller than the wavelength, and a value for a range is a mean over photon energy.", "The lowest plasmon is taken as the first energy at which ε₁ rises through zero with an ε₂ under 2, or under 5 if that zero is sharp. The strongest peak of energy loss can lie far higher. Over 8 eV ε₁ often grazes zero, so the plasmon can be many eV wide, and another zero could have counted. Its energy hasn't been tested against measurement."], "structure": {"cell": {"a": 3.19, "b": 3.951, "c": 8.571}, "sites": [["Ru", "2a", 0, 0, 0], ["Zn", "4j", 0.5, 0, 0.247], ["Al", "2c", 0.5, 0.5, 0]], "relaxed_in": "r²SCAN", "starting_structure": "a calculated one from the Alexandria database"}, "values": {"unscreened_plasma_energy_of_free_electrons_eV": 4.21, "least_unscreened_plasma_energy_over_polarisations_eV": 2.93, "polarisation_of_plasmon_and_onset": "along b", "lowest_plasmon_eV": 17.49, "interband_onset_eV": 0.47, "reflectance_percent": {"450 nm": 41, "550 nm": 47, "633 nm": 49, "650 nm": 49}, "permittivity_at_633_nm": {"ε1": 8.3, "ε2": 18}, "interband_ε2": {"0.5 eV": 1.4, "0.75 eV": 2.6, "1 eV": 5.5, "1.25 eV": 12, "1.5 eV": 17, "2 eV": 17, "3 eV": 11, "5 eV": 14}, "colour_CIELAB": {"L*": 74, "a*": 0, "b*": 6, "C*": 6}, "sunlight_absorbed_by_an_opaque_piece_percent": 53, "daylight_through_a_10_nm_film_percent": 27, "width_of_hyperbolic_range_eV": 0.23, "absorption_of_a_small_sphere_in_water_um2_per_um3": {"400 to 700 nm": 12, "700 to 1350 nm": 3.8}, "mean_interband_ε2_from_800_to_2500_nm": 7.8}, "ground_state": {"method": "r²SCAN", "program": "dft", "energy_above_hull_meV_per_atom": 56, "magnetic_order": "none"}, "notes_on_the_results": {"notes": ["The free electrons' plasma energy is 4.21 eV (2.9 along a, 5.9 along b and 3.1 along c). The plasmon is given for light polarised along b, where the crystal conducts best. That polarisation's ε₁ first rises through zero at 1.06 eV, but with an ε₂ of 15 that is too damped to count as a plasmon. The lowest zero that is sharp, or has little loss, is the plasmon at 17.49 eV.", "Up to 8 eV, the mean ε₂ of the transitions between bands has local peaks of 19 at 1.8 eV and 20 at 4.1 eV. For light polarised along b, the ε₂ of the transitions between bands first reaches 1 at 0.47 eV. A clear window, in which it stays under 1 just above the plasmon, is looked for only where the plasmon lies under 5 eV.", "At 633 nm, by axis, ε is 18 + 10i along a, 0.02 + 18i along b and 7.3 + 26i along c. Depending on the polarisation, it reflects 42% along a, 52% along b and 54% along c, a contrast of 12 points.", "Between 0.5 and 5 eV, a small sphere of it in water absorbs with its most prominent peak at 0.61 eV, where its cross-section for each volume is 7.1 μm² per μm³ and ε is −3.1 + 4.5i for the polarisation that absorbs most. By 5 eV that cross-section has risen further, to 39. The sphere's plasmon needs ε₁ near −3.5 and a small ε₂.", "From 0.69 eV to 0.92 eV the crystal is hyperbolic: ε₁ is negative for one polarisation and positive for another, and in both larger in size than ε₂. The loss matters least at 0.81 eV, where ε is 7.0 + 3.1i along a, −24 + 10i along b and 13 + 5.3i along c. Its lower end is set by the positive ε₁, and just beyond it ε is 5.9 + 6.0i along c. Its upper end is set by the negative ε₁, and just beyond it ε is −9.9 + 11i along b."]}, "run_times": {"this_property": ["r²SCAN single point with independent-particle optics (4 atoms, 1,125 k-points, 45 bands, k·p interpolation between the k-points): 19 s on 4 vCPUs (AMD EPYC)."]}}